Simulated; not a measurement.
{"formula": "KZnSb", "space_group": "P-6m2", "property": "electric field gradients and quadrupole couplings", "method": {"name": "r²SCAN+rVV10", "program": "dft", "known_error": "In our tests on 74 crystals, 83 quadrupole couplings of various elements lay typically 10% from the measured ones, and within 25% four times in five, though small ones can be far off."}, "notes": ["The gradients are for atoms at rest. Vzz is the tensor's principal value of largest size. A coupling is the size of eQVzz/h, for the isotope's tabulated quadrupole moment Q (Stone, IAEA, INDC(NDS)-0833, 2021).", "Spin–orbit coupling is left out, which can move the gradients at and beside Sb. In our tests it moved some heavy elements' by next to nothing, and Bi's in Bi₂Se₃ by over half.", "The remaining notes are on the crystal's structure and ground state.", "A real form can lie above another if it is made at high pressure or temperature. DFT can also misrank two forms, as r²SCAN puts rutile above anatase, and hcp Co above bcc.", "Without spin–orbit coupling, a narrow gap in r²SCAN+rVV10 of a compound of Sb, Te, Hg or Tl can be too wide as well as too narrow.", "With spin–orbit coupling a gap in r²SCAN+rVV10 is usually too narrow, so it needn't be nearer the real one than the gap without."], "structure": {"cell": {"a": 4.493, "c": 5.282}, "sites": [["K", "1a", 0, 0, 0], ["Zn", "1d", "1/3", "2/3", 0.5], ["Sb", "1f", "2/3", "1/3", 0.5]], "relaxed_in": "r²SCAN+rVV10", "starting_structure": "a calculated one from the Materials Project"}, "values": {"sites": {"K": {"Vzz_1e21_V_per_m2": -0.95, "asymmetry": 0.0, "isotope": "39K", "quadrupole_coupling_size_MHz": 1.39, "highest_NQR_line_MHz": 0.696}, "Zn": {"Vzz_1e21_V_per_m2": 11.2, "asymmetry": 0.0, "isotope": "67Zn", "quadrupole_coupling_size_MHz": 32.9, "highest_NQR_line_MHz": 9.88}, "Sb": {"Vzz_1e21_V_per_m2": -9.98, "asymmetry": 0.0, "Vzz_axis": "along c", "isotope": "121Sb", "quadrupole_coupling_size_MHz": 131, "highest_NQR_line_MHz": 39.3}}}, "ground_state": {"method": "r²SCAN+rVV10", "program": "dft", "energy_above_hull_meV_per_atom": 13, "magnetic_order": "none"}, "notes_on_the_results": {"notes": ["By Löwdin's projections, Sb's p orbital along the axis of Vzz holds 1.68 electrons, and the two across it 1.48 each on average. These counts move charge from anions to cations, so they compare only between sites with like neighbours, and to about 0.03 electron. In our tests an imbalance of under 0.2 electron followed the gradient poorly.", "The remaining notes are on the crystal's structure and ground state.", "The crystal lies 13 meV per atom above another structure of this formula, a measured one (COD 7221375) in space group P6_3/mmc."]}, "run_times": {"this_property": ["r²SCAN+rVV10 single point with electric field gradients (3 atoms, 567 k-points): 8 s on 4 vCPUs (AMD EPYC).", "r²SCAN+rVV10 single point (3 atoms, 567 k-points): 9 s on 4 vCPUs (AMD EPYC).", "Together these used 68 vCPU-seconds."]}}